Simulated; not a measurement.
{"formula": "Sr2CdNpO6", "space_group": "P2_1/c", "property": "relaxed structure and formation energy", "method": {"name": "r²SCAN+U (U = 1 eV on Np)", "program": "dft", "known_error": "On 18 oxides and halides of Np and Pu in our tests, each left out of the fit of its elements' energies, it missed measured formation enthalpies by 0.04 eV per atom on average, but, partly against estimated enthalpies, it put some halides 0.05 to 0.27 too low."}, "notes": ["A learned potential took the relaxation's first steps, and DFT finished it. No distortion of lower symmetry was looked for, except any that an order of spins or orbitals brings, so the crystal may be unstable against one.", "The values with spin–orbit coupling rest on a further run, with no atom moved and the spins started along c. All the others leave it out.", "The hull is built from a list of measured and predicted phases of these elements, in the same method. Most of those were relaxed by a learned potential and then loosely by DFT, which in a few left the potential's cell as it was.", "The energies of the metals with a U, and of O₂, F₂ and Cl₂, each have a shift that is fitted to measured formation enthalpies.", "A label such as O1 counts that element's sites, in the structure's order.", "The formation energy is relative to fcc Sr (ferromagnetic in r²SCAN, unlike the real metal; the moments lower that metal by about 8 meV per Sr atom), hcp Cd, Np's fitted energy and O₂'s fitted energy.", "Our list of phases has no other structure of this formula, so none was compared.", "The moments on neptunium are the spins alone, without the orbital moment, which opposes the spin and is usually as large or larger. The real moments on neptunium, and their order, may be quite different, or they may vanish.", "Neptunium has no stable isotope, so this crystal is radioactive.", "The formation energy isn't corrected for spin–orbit coupling.", "In our tests on NpO₂ and PuO₂, the gap in r²SCAN+U was 0.9 to 1.4 eV too narrow (against the measured gaps in McCleskey et al., J. Appl. Phys. 113, 013515, 2013).", "With spin–orbit coupling a gap in r²SCAN+U is usually too narrow, so it needn't be nearer the real one than the gap without.", "r²SCAN+U can choose the wrong magnetic order, or give one to a crystal that really has none."], "caution": "Some of these results are doubtful; see the notes after them.", "structure": {"cell": {"a": 5.882, "b": 6.035, "c": 10.191, "beta": 124.94}, "sites": [["Sr", "4e", 0.2358, 0.0489, 0.7479], ["Cd", "2a", 0, 0, 0], ["Np", "2d", 0.5, 0, 0.5], ["O", "4e", 0.1705, 0.1899, 0.4541], ["O", "4e", 0.257, 0.7196, 0.4444], ["O", "4e", 0.3607, 0.0368, 0.2636]], "relaxed_in": "r²SCAN+U (U = 1 eV on Np)", "before_relaxation": {"source": "a calculated one from the Alexandria database", "space_group": "P2_1/c", "cell": {"a": 5.936, "b": 6.102, "c": 10.295, "beta": 124.87}, "sites": [["Sr", "4e", 0.2349, 0.0493, 0.7473], ["Cd", "2a", 0, 0, 0], ["Np", "2d", 0.5, 0, 0.5], ["O", "4e", 0.1706, 0.1882, 0.4536], ["O", "4e", 0.2571, 0.721, 0.4421], ["O", "4e", 0.3649, 0.0395, 0.2653]]}}, "values": {"formation_energy_eV_per_atom": -2.874, "energy_above_hull_meV_per_atom": 0, "band_gap_eV": 2.7, "gap_is_direct": true, "least_direct_gap_eV": 2.7, "density_g_per_cm3": 6.95, "volume_Å3_per_atom": 14.83, "magnetic_order": "antiferromagnetic", "kind_of_order_is_decided_in_this_method": true, "net_moment_μB_per_formula_unit": 0.0, "band_gap_with_spin_orbit_eV": 2.37, "dimensions_of_bonding": 3, "is_polar": false, "nearest_neighbours_Å": {"Np–O": 2.06, "Cd–O": 2.29, "Sr–O": 2.5}, "neighbours": {"Sr": "8 O at 2.50 to 3.01 Å [1 more O at 3.48 Å]", "Cd": "6 O (4 at 2.29 and 2 at 2.31 Å) [CdO₆ octahedron, angles 87 to 93°]", "Np": "6 O (2 at 2.06 and 4 at 2.07 Å) [NpO₆ octahedron]", "O1": "1 Np at 2.06 Å, 1 Cd at 2.29 Å and 3 Sr (1 at 2.53, 1 at 2.82 and 1 at 2.92 Å)", "O2": "1 Np at 2.07 Å, 1 Cd at 2.31 Å and 3 Sr (1 at 2.52, 1 at 2.77 and 1 at 3.01 Å)", "O3": "1 Np at 2.07 Å, 1 Cd at 2.29 Å and 2 Sr at 2.50 and 2.59 Å"}, "shortest_distances_of_other_pairs_Å": {"Sr–Cd": 3.42, "Sr–Np": 3.44}, "lowest_mixture_of_other_formulas": [{"formula": "Sr2NpO5", "space_group": "P2_1/c", "share_of_atoms": 0.8, "formation_energy_eV_per_atom": -3.256, "structure_is_by_analogy": true}, {"formula": "CdO", "space_group": "Fm-3m", "share_of_atoms": 0.2, "formation_energy_eV_per_atom": -1.331, "structure_is_from": "the Materials Project"}], "energy_above_that_mixture_meV_per_atom": -4}, "notes_on_the_results": {"notes": ["Through its 8 O, Sr shares faces with 1 Cd and 1 Np, edges with 4 Sr, 2 Cd and 2 Np, and corners with 6 Sr, 1 Cd and 1 Np. Through its 6 O, Cd shares faces with 2 Sr, edges with 4 Sr, and corners with 2 Sr and 6 Np. Through its 6 O, Np shares faces with 2 Sr, edges with 4 Sr, and corners with 2 Sr and 6 Cd.", "Occupations of the f shells' natural orbitals, out of 1 for each spin, with U = 1 eV on Np: Np, majority 1.00, 0.37 × 2, 0.36, 0.14 × 2, 0.13 and minority 0.27, 0.26 × 2, 0.13 × 2, 0.12, 0.00. These 5f orbitals are found without spin–orbit coupling, which would mix them, so the real states are combinations of them.", "The electrons with a U may settle in several states, and this is the lowest that a search found in this cell.", "The band gap is direct, at the zone-boundary point k = (0, 0.5, 0.5). Here k is in the reciprocal axes of the conventional cell."]}, "run_times": {"relaxation_and_ground_state": ["The learned potential PET-OMat, first guess at the structure, which DFT may not use (20 atoms): 8 s on 4 vCPUs (AMD EPYC).", "r²SCAN+U single point, 8 runs (20 atoms): from 14 s (36 k-points, light settings) to 52 s (36 k-points, spin-polarised, light settings) on 4 vCPUs (Intel Xeon), summing to 4.5 min.", "r²SCAN+U single point, 10 runs (spin-polarised): from 11 s (20 atoms, 36 k-points, light settings) to 56 s (20 atoms, 140 k-points) on 16 vCPUs, summing to 5.0 min.", "r²SCAN+U search for the lowest filling of the orbitals, 2 runs (20 atoms, 8 k-points, spin-polarised, light settings): 31 s to 2.3 min each on 4 vCPUs (Intel Xeon).", "r²SCAN+U relaxation (20 atoms, 36 k-points, spin-polarised, 8 steps): 2.2 min on 16 vCPUs (Intel Xeon).", "r²SCAN+U single point with band energies, 3 runs (20 atoms, spin-polarised): from 18 s (24 k-points, bands at 10 k-points) to 58 s (140 k-points, bands at 146 k-points) on 16 vCPUs, summing to 2.0 min.", "r²SCAN+U+SOC single point with band energies, 2 runs (20 atoms, 24 k-points): 2.0 min (bands at 10 k-points) and 14 min (with a search for the band edges over many further k-points) on 16 vCPUs (Intel Xeon).", "Together these used 7.2 vCPU-hours."]}}